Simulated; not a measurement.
{"case": "B in place of Al or In at the interface of In₀.₅Al₀.₅As on InP(001)", "method": "The results below are calculated by density functional theory, and not measured. Each follows the name of its functional. The learned potential PET-MAD relaxed 101 starting structures. From its lowest, r²SCAN in our DFT code (PAW, 500 eV, Gaussian smearing of 0.1 eV) relaxed 9 to 0.02 eV/Å on a shifted 3×3 k-mesh, and gave the listed sites' values on 5×5. The cell keeps the clean superlattice's size. HSE06, also in our DFT code, ran on the whole cell at r²SCAN's structures. Its value is its difference from r²SCAN on 2×2, added to r²SCAN's. Taking that on 2×2 with another shift instead moves the energies and shifts that are given by up to 0.01 eV. Band edges are the bulk crystal's in the same functional, placed in the cell by the potential at its atoms. For the lower density, only each region's lowest site, and any undistorted rival of a distorted one, were relaxed again by r²SCAN in a wider cell, with spin where they had it and values on 3×3. The meshes leave a change of under about 0.03 eV between the densities unresolved. A site has spin only where a moment is given. Nothing has spin–orbit coupling.", "check_against_measurements": "Eight partition energies, of B, P and As between Si or Ge and SiGe and of Be and Zn at junctions on GaAs and InP, were compared with values worked out from measured concentrations, after scaling to the measured alloy where that differed. r²SCAN had the preferred side right in all eight and missed them by 0.05 eV (root mean square), and HSE06 by 0.07 eV, against 0.12 eV for guessing no preference. Arsenic was tested only against Ge, and the values on Si are means over two ordered alloys, of which that with 25% Ge gave P no preference. No measurement tested the segregation energies to the interface itself, the shifts, the offsets, any interstitial, any other dopant or host, or any other sort of junction.", "numerical_checks": "In 13 cases at such junctions, r²SCAN single points in VASP came within 0.02 eV of our DFT code's for one segregation energy each and any shift, and a finer k-mesh moved those by up to 0.02 eV. A longer search found no lower site for that energy. In eight more, with Li, Na, Cu, Br, Tl, Pb, Sc and Cd, r²SCAN in VASP came within 0.03 eV.", "limits": "This is one ordered interface at 0 K, with one dopant atom in each cell. It has no steps, dislocations, vacancies, clusters or second phases, which can dominate a real sample, and nothing tests whether so much of the dopant would dissolve.", "interface": "Calculated figures here are r²SCAN's, unless another method is named. The cell is a coherent (001) superlattice of 28 Å of InP and 31 Å of In₀.₅Al₀.₅As, in the zinc-blende structure, at r²SCAN's lattice constant of InP (a = 5.907 Å). The In₀.₅Al₀.₅As is stretched by 0.4% in the plane. The In₀.₅Al₀.₅As is an ordered stand-in for the random alloy, in which every As has two In and two Al neighbours. Its cations have the CuAu order, along an axis in the interface's plane. At both interfaces the InP ends in In, which bonds to As. The atoms and the period were relaxed in r²SCAN from the ideal lattice's sites. No intermixed or stepped interface was tried, and there are no dislocations.", "definitions": "The segregation energy is that of the cell with B on the lowest site found at the interface, less that with it on the lowest found in one side's interior, both in place of Al or In. It is negative where the dopant prefers the interface, which reaches from about 4.0 Å under the boundary to 3.0 Å over it. The boundary is the height at which InP, below, meets In₀.₅Al₀.₅As. The energies in sites count from that lowest site at the interface. Every cell is neutral and has one dopant, so in an interior too the dopants form a sheet. Its carriers can pass to the other side, 1 to 2 nm away, so that reference isn't a bulk crystal's at a set Fermi level. The shift is the rise that the dopant gives to the bands of In₀.₅Al₀.₅As against those of InP, from the electrostatic potential at each side's deep atoms, followed along its slope to the boundary. Only one of the cell's two interfaces is doped. An offset is the edge of In₀.₅Al₀.₅As less that of InP. Sites that replace different atoms are compared at the chemical potentials that the crystals InP, InAs and AlAs set. It wasn't tried in place of P or As or as an interstitial, where it may lie lower.", "dopant_density_in_1e14_per_cm2": 1.43, "segregation_energy_eV": {"from the interior of InP": {"r2SCAN": -0.09, "HSE06": -0.09}, "from the interior of In₀.₅Al₀.₅As": {"r2SCAN": -0.24, "HSE06": -0.18}}, "band_offset_shift_eV": {"r2SCAN": 0.0, "HSE06": 0.0}, "lowest_site_at_the_interface": {"relaxed_in": "r2SCAN", "place": "the third atomic layer of InP", "sort": "in place of In", "height_over_the_boundary_A": -3.7, "neighbours": "4 P at 2.09 to 2.10 Å", "replaces_atom": 65}, "partition_energy_eV": {"inside In₀.₅Al₀.₅As less inside InP": {"r2SCAN": 0.14, "HSE06": 0.08}}, "band_offsets_eV": {"r2SCAN": {"clean": {"valence": 0.15, "conduction": 0.27}, "doped": {"valence": 0.15, "conduction": 0.27}}, "HSE06": {"clean": {"valence": 0.19, "conduction": 0.25}, "doped": {"valence": 0.19, "conduction": 0.25}}}, "at_a_lower_density_in_r2SCAN": {"dopant_density_in_1e14_per_cm2": 0.72, "segregation_energy_eV": {"from the interior of InP": -0.08, "from the interior of In₀.₅Al₀.₅As": -0.36}, "band_offset_shift_eV": 0.0, "neighbours_at_the_interface": "4 P at 2.08 to 2.09 Å"}, "sites": [{"relaxed_in": "r2SCAN", "place": "the interior of InP", "sort": "in place of In", "height_over_the_boundary_A": -15.6, "neighbours": "4 P at 2.10 Å", "replaces_atom": 33, "counts_as_the_interface": false, "energy_eV": {"r2SCAN": 0.09, "HSE06": 0.09}}, {"relaxed_in": "r2SCAN", "place": "the seventh atomic layer of InP", "sort": "in place of In", "height_over_the_boundary_A": -9.6, "neighbours": "4 P at 2.10 to 2.11 Å", "replaces_atom": 49, "counts_as_the_interface": false, "energy_eV": {"r2SCAN": 0.09}}, {"relaxed_in": "r2SCAN", "place": "the third atomic layer of InP", "sort": "in place of In", "height_over_the_boundary_A": -3.7, "neighbours": "4 P at 2.09 to 2.10 Å", "replaces_atom": 65, "counts_as_the_interface": true, "energy_eV": {"r2SCAN": 0.0, "HSE06": 0.0}, "band_offset_shift_eV": {"r2SCAN": 0.0, "HSE06": 0.0}}, {"relaxed_in": "r2SCAN", "place": "the first atomic layer of InP", "sort": "in place of In", "height_over_the_boundary_A": -0.8, "neighbours": "2 P at 2.09 Å and 2 As at 2.22 Å", "replaces_atom": 75, "counts_as_the_interface": true, "energy_eV": {"r2SCAN": 0.22}, "band_offset_shift_eV": {"r2SCAN": -0.04}}, {"relaxed_in": "r2SCAN", "place": "the first atomic layer of InP", "sort": "in place of In", "height_over_the_boundary_A": -0.8, "neighbours": "2 P at 2.09 Å and 2 As at 2.20 Å", "replaces_atom": 73, "counts_as_the_interface": true, "energy_eV": {"r2SCAN": 0.05, "HSE06": 0.03}, "band_offset_shift_eV": {"r2SCAN": -0.04, "HSE06": -0.04}}, {"relaxed_in": "r2SCAN", "place": "the second atomic layer of In₀.₅Al₀.₅As", "sort": "in place of Al", "height_over_the_boundary_A": 2.3, "neighbours": "4 As at 2.17 to 2.19 Å", "replaces_atom": 83, "counts_as_the_interface": true, "energy_eV": {"r2SCAN": 0.14}, "band_offset_shift_eV": {"r2SCAN": -0.02}}, {"relaxed_in": "r2SCAN", "place": "the interior of In₀.₅Al₀.₅As", "sort": "in place of In", "height_over_the_boundary_A": 14.0, "neighbours": "4 As at 2.21 Å", "replaces_atom": 113, "counts_as_the_interface": false, "energy_eV": {"r2SCAN": 0.34}}, {"relaxed_in": "r2SCAN", "place": "the interior of In₀.₅Al₀.₅As", "sort": "in place of Al", "height_over_the_boundary_A": 14.0, "neighbours": "4 As at 2.19 Å", "replaces_atom": 115, "counts_as_the_interface": false, "energy_eV": {"r2SCAN": 0.24, "HSE06": 0.18}}], "change_in_an_electrons_potential_energy": {"about": "In r²SCAN, with the dopant on that lowest site: the median over the other atoms in slices of 4 Å, against the deep atoms of InP.", "height_over_the_boundary_A": [-26, -22, -19, -14, -10, -6, -2, 2, 6, 10, 14, 18, 22, 26, 29], "eV": [0.0, 0.0, 0.0, 0.0, 0.02, 0.0, -0.01, 0.01, -0.01, 0.0, 0.0, 0.0, 0.0, 0.0, 0.0]}, "structures": {"about": "Cartesian positions in Å, both relaxed in r²SCAN. The doped one has the lowest site at the interface, and began from PET-MAD's relaxed structure. Atoms count from 1.", "cell": [[8.3534, 0.0, 0.0], [0.0, 8.3534, 0.0], [0.0, 0.0, 59.0332]], "boundary_z": 28.12, "clean": ["In 0.000 0.000 0.766", "In 4.176 4.177 0.767", "In 4.176 0.000 0.718", "In 0.000 4.177 0.719", "P 2.099 0.019 2.221", "P 6.276 4.196 2.221", "P 6.253 -0.020 2.221", "P 2.077 4.157 2.221", "In 2.088 2.088 3.719", "In 6.265 6.265 3.718", "In 2.088 6.265 3.680", "In 6.264 2.088 3.680", "P 4.185 2.090 5.176", "P 0.009 6.267 5.176", "P 4.167 6.262 5.176", "P -0.010 2.085 5.176", "In 0.000 -0.001 6.655", "In 4.176 4.176 6.655", "In 4.176 -0.001 6.650", "In 0.000 4.176 6.650", "P 2.089 0.001 8.129", "P 6.266 4.178 8.129", "P 6.264 -0.003 8.129", "P 2.087 4.174 8.129", "In 2.088 2.087 9.608", "In 6.265 6.264 9.608", "In 2.088 6.264 9.604", "In 6.265 2.088 9.604", "P 4.177 2.088 11.083", "P 0.001 6.264 11.083", "P 4.176 6.264 11.083", "P -0.001 2.087 11.083", "In 0.000 -0.001 12.560", "In 4.176 4.176 12.560", "In 4.176 -0.001 12.559", "In 0.000 4.176 12.560", "P 2.088 -0.001 14.036", "P 6.265 4.176 14.036", "P 6.265 -0.001 14.036", "P 2.088 4.176 14.036", "In 2.088 2.087 15.513", "In 6.265 6.264 15.513", "In 2.088 6.264 15.513", "In 6.265 2.087 15.513", "P 4.176 2.086 16.990", "P -0.001 6.263 16.990", "P 4.177 6.265 16.990", "P 0.000 2.088 16.990", "In 0.000 -0.001 18.464", "In 4.176 4.176 18.464", "In 4.176 -0.001 18.468", "In 0.000 4.176 18.468", "P 2.086 -0.002 19.943", "P 6.263 4.175 19.943", "P 6.267 0.000 19.943", "P 2.090 4.177 19.943", "In 2.088 2.088 21.418", "In 6.264 6.264 21.417", "In 2.088 6.264 21.422", "In 6.265 2.088 21.422", "P 4.174 2.079 22.897", "P -0.003 6.255 22.897", "P 4.179 6.274 22.897", "P 0.002 2.097 22.897", "In -0.001 0.000 24.354", "In 4.176 4.176 24.354", "In 4.176 0.000 24.392", "In -0.001 4.176 24.392", "P 2.068 -0.012 25.852", "P 6.245 4.165 25.852", "P 6.284 0.011 25.852", "P 2.107 4.188 25.852", "In 2.088 2.088 27.306", "In 6.265 6.265 27.306", "In 2.088 6.265 27.354", "In 6.265 2.089 27.354", "As 4.153 1.977 28.913", "As -0.024 6.154 28.913", "As 4.200 6.378 28.913", "As 0.023 2.201 28.913", "In -0.002 0.001 30.344", "In 4.175 4.177 30.344", "Al 4.175 0.001 30.388", "Al -0.001 4.178 30.387", "As 2.166 -0.110 31.831", "As 6.343 4.067 31.831", "As 6.185 0.112 31.831", "As 2.008 4.288 31.831", "In 2.087 2.089 33.275", "In 6.264 6.266 33.275", "Al 2.087 6.266 33.315", "Al 6.264 2.090 33.315", "As 4.255 1.998 34.761", "As 0.078 6.175 34.761", "As 4.096 6.358 34.762", "As -0.080 2.182 34.761", "In -0.001 0.002 36.224", "In 4.175 4.178 36.224", "Al 4.176 0.001 36.229", "Al -0.001 4.178 36.229", "As 2.175 -0.090 37.692", "As 6.352 4.086 37.692", "As 6.176 0.093 37.692", "As 1.999 4.270 37.692", "In 2.087 2.089 39.155", "In 6.264 6.266 39.155", "Al 2.087 6.266 39.159", "Al 6.264 2.089 39.159", "As 4.264 2.000 40.622", "As 0.087 6.177 40.622", "As 4.087 6.356 40.622", "As -0.089 2.179 40.622", "In -0.001 0.001 42.087", "In 4.175 4.178 42.088", "Al 4.176 0.002 42.088", "Al -0.001 4.178 42.088", "As 2.177 -0.088 43.553", "As 6.353 4.088 43.553", "As 6.175 0.091 43.553", "As 1.998 4.267 43.553", "In 2.087 2.090 45.018", "In 6.264 6.266 45.018", "Al 2.087 6.266 45.018", "Al 6.264 2.089 45.018", "As 4.265 2.001 46.483", "As 0.089 6.177 46.483", "As 4.086 6.354 46.484", "As -0.090 2.177 46.484", "In -0.001 0.000 47.951", "In 4.176 4.177 47.951", "Al 4.176 0.001 47.947", "Al -0.001 4.177 47.947", "As 2.179 -0.087 49.414", "As 6.356 4.089 49.414", "As 6.173 0.089 49.414", "As 1.996 4.266 49.414", "In 2.088 2.089 50.882", "In 6.264 6.266 50.881", "Al 2.088 6.266 50.877", "Al 6.264 2.089 50.877", "As 4.268 2.009 52.344", "As 0.091 6.186 52.344", "As 4.085 6.345 52.344", "As -0.092 2.168 52.344", "In 0.000 0.000 53.831", "In 4.176 4.177 53.831", "Al 4.176 0.000 53.791", "Al -0.001 4.177 53.791", "As 2.198 -0.079 55.275", "As 6.375 4.098 55.275", "As 6.154 0.079 55.275", "As 1.977 4.256 55.275", "In 2.088 2.089 56.762", "In 6.265 6.265 56.762", "Al 2.088 6.265 56.719", "Al 6.265 2.088 56.719", "As 4.288 2.112 58.193", "As 0.112 6.289 58.193", "As 4.064 6.241 58.193", "As -0.112 2.065 58.193"], "doped": ["In -0.001 -0.079 0.723", "In 4.176 4.098 0.720", "In 4.176 -0.079 0.675", "In -0.001 4.098 0.674", "P 2.099 -0.060 2.187", "P 6.275 4.117 2.185", "P 6.253 -0.098 2.187", "P 2.077 4.079 2.185", "In 2.088 2.010 3.693", "In 6.263 6.185 3.693", "In 2.088 6.185 3.656", "In 6.263 2.010 3.656", "P 4.185 2.013 5.161", "P 0.008 6.187 5.159", "P 4.167 6.182 5.161", "P -0.010 2.008 5.159", "In -0.001 -0.079 6.644", "In 4.176 4.097 6.654", "In 4.176 -0.079 6.643", "In -0.001 4.097 6.645", "P 2.087 -0.078 8.128", "P 6.267 4.099 8.137", "P 6.265 -0.082 8.128", "P 2.084 4.095 8.137", "In 2.085 2.004 9.620", "In 6.268 6.190 9.621", "In 2.085 6.190 9.617", "In 6.268 2.004 9.617", "P 4.177 2.002 11.098", "P 0.000 6.193 11.111", "P 4.175 6.191 11.098", "P -0.001 1.999 11.111", "In 0.000 -0.080 12.616", "In 4.177 4.097 12.571", "In 4.177 -0.080 12.593", "In 0.000 4.096 12.583", "P 2.100 -0.081 14.096", "P 6.259 4.095 14.057", "P 6.254 -0.081 14.096", "P 2.094 4.095 14.057", "In 2.104 2.026 15.563", "In 6.251 6.165 15.562", "In 2.104 6.164 15.563", "In 6.251 2.026 15.563", "P 4.178 2.050 17.078", "P 0.001 6.160 17.020", "P 4.178 6.135 17.077", "P 0.001 2.027 17.020", "In 0.004 -0.084 18.458", "In 4.180 4.092 18.662", "In 4.179 -0.085 18.484", "In 0.004 4.093 18.532", "P 2.080 -0.085 19.933", "P 6.338 4.092 20.107", "P 6.280 -0.083 19.932", "P 2.023 4.094 20.106", "In 2.013 1.922 21.503", "In 6.349 6.267 21.504", "In 2.011 6.266 21.509", "In 6.347 1.920 21.507", "P 4.179 1.989 22.847", "P 0.001 6.517 23.122", "P 4.183 6.194 22.847", "P 0.007 1.665 23.119", "B 0.008 -0.085 24.285", "In 4.185 4.092 24.266", "In 4.182 -0.085 24.300", "In 0.006 4.089 24.316", "P 1.733 -0.093 25.469", "P 6.255 4.080 25.731", "P 6.631 -0.076 25.467", "P 2.111 4.103 25.729", "In 2.009 1.931 27.053", "In 6.355 6.257 27.050", "In 1.999 6.257 27.100", "In 6.362 1.925 27.100", "As 4.164 1.829 28.579", "As -0.026 6.074 28.752", "As 4.199 6.358 28.577", "As 0.035 2.107 28.753", "In 0.006 -0.087 30.178", "In 4.180 4.094 29.977", "Al 4.181 -0.084 30.141", "Al 0.003 4.090 30.204", "As 2.195 -0.194 31.624", "As 6.300 3.983 31.579", "As 6.169 0.026 31.623", "As 2.060 4.203 31.578", "In 2.110 2.016 33.055", "In 6.249 6.169 33.055", "Al 2.112 6.171 33.095", "Al 6.247 2.015 33.095", "As 4.258 1.918 34.571", "As 0.083 6.082 34.531", "As 4.101 6.271 34.571", "As -0.077 2.106 34.531", "In 0.002 -0.083 36.000", "In 4.179 4.094 36.042", "Al 4.179 -0.082 36.039", "Al 0.002 4.094 36.022", "As 2.170 -0.173 37.497", "As 6.362 4.004 37.504", "As 6.188 0.010 37.497", "As 1.996 4.187 37.505", "In 2.085 2.005 38.973", "In 6.271 6.186 38.973", "Al 2.086 6.186 38.977", "Al 6.271 2.005 38.977", "As 4.266 1.917 40.446", "As 0.090 6.096 40.455", "As 4.091 6.275 40.446", "As -0.087 2.096 40.455", "In 0.001 -0.081 41.929", "In 4.178 4.096 41.920", "Al 4.178 -0.080 41.924", "Al 0.001 4.096 41.928", "As 2.180 -0.169 43.401", "As 6.353 4.007 43.400", "As 6.175 0.009 43.401", "As 2.002 4.186 43.400", "In 2.090 2.009 44.876", "In 6.265 6.184 44.876", "Al 2.090 6.185 44.875", "Al 6.265 2.008 44.875", "As 4.267 1.921 46.352", "As 0.090 6.097 46.350", "As 4.088 6.273 46.351", "As -0.088 2.097 46.349", "In 0.000 -0.080 47.827", "In 4.177 4.097 47.829", "Al 4.177 -0.080 47.824", "Al 0.000 4.097 47.823", "As 2.180 -0.167 49.300", "As 6.357 4.009 49.301", "As 6.175 0.009 49.300", "As 1.997 4.186 49.300", "In 2.088 2.010 50.778", "In 6.265 6.186 50.778", "Al 2.088 6.186 50.773", "Al 6.265 2.009 50.773", "As 4.268 1.930 52.250", "As 0.092 6.106 52.251", "As 4.085 6.266 52.250", "As -0.091 2.089 52.251", "In 0.000 -0.079 53.746", "In 4.176 4.098 53.747", "Al 4.177 -0.079 53.707", "Al 0.000 4.098 53.707", "As 2.199 -0.158 55.200", "As 6.375 4.019 55.201", "As 6.155 0.000 55.201", "As 1.978 4.177 55.201", "In 2.088 2.009 56.697", "In 6.265 6.186 56.697", "Al 2.088 6.187 56.654", "Al 6.264 2.009 56.655", "As 4.288 2.033 58.138", "As 0.111 6.210 58.139", "As 4.065 6.163 58.138", "As -0.112 1.986 58.139"]}, "run_times": ["r²SCAN relaxation in our DFT code, 10 runs (160 atoms): 196 to 444 s each on 16 vCPUs (AMD EPYC).", "search of the dopant's sites with the learned potential PET-MAD (160 atoms): 278 s on 16 vCPUs (AMD EPYC).", "r²SCAN single point in our DFT code, 21 runs (2 to 160 atoms): 5 to 677 s each on 16 vCPUs (AMD EPYC).", "HSE06 single point in our DFT code, 10 runs (160 atoms): 134 to 257 s each on 32 vCPUs (AMD EPYC).", "HSE06 single point in our DFT code, 2 runs (2 atoms): 9 to 10 s each on 16 vCPUs (AMD EPYC).", "r²SCAN relaxation in our DFT code, 4 runs (320 atoms): 171 to 604 s each on 32 vCPUs (AMD EPYC).", "r²SCAN single point in our DFT code, 4 runs (320 atoms): 227 to 427 s each on 32 vCPUs (AMD EPYC).", "r²SCAN band edges of a bulk crystal in our DFT code, 4 runs (2 to 8 atoms): 5 to 17 s each on 16 vCPUs (AMD EPYC).", "HSE06 band edges of a bulk crystal in our DFT code, 2 runs (2 to 8 atoms): 9 to 32 s each on 16 vCPUs (AMD EPYC)."]}